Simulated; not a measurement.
{"material": "amorphous SiO₂/largely crystalline HfO₂ with an oxide layer of 50% Ga and 50% Sc, at 3.6×10¹⁴ cations/cm²", "family": "thinner and thicker dipole layers between amorphous silica and largely crystalline hafnia", "design": {"dopant": "Sc", "codopant": "Ga", "share": 50, "cations": 4}, "added_cations_1e14_per_cm2": {"Ga": 1.81, "Sc": 1.81}, "method": "Learned potentials made this structure. NEP89 quenched the two films, and PET-MAD relaxed them, and then, with every mass set to 25 u, melted the middle of the stack at 5000 K, held it at 3200 K for 4.5 ps, cooled it to 1400 K in 9 ps and then to 100 K, and relaxed it. r²SCAN at 500 eV (PAW, Γ point, dipole correction) then relaxed it for up to 12 steps, towards 0.12 eV/Å. Atoms tagged 0 stayed where the potentials put them, and those tagged 2 moved as one body. The undoped stacks' and crystalline oxides' values were calculated beforehand in the DFT code, with the same PAW files. A threshold shift is the vacuum step of a blank, which is the same stack with a layer of HfO₂, less this stack's. The blank's layer has as many cations as this one. What HSE06 adds to the blank is taken from a blank with eight. No cell was tested for whether bonds still join the silica to the hafnia.", "check_against_measurements": "At this dose the method failed its check. With La, Al and Y, mean shifts from the blank were 0.165 V off, where predicting no shift gives 0.166, though the three came out in the measured order. From the stack with no layer, which wasn't the check's zero, they were 0.05 V off. The measured values were interpolated or scaled from other doses, and the other elements and quantities are unchecked at this one. No measured shift was compared for Ga. Measured with Sc alone, in other stacks: −0.05 V for a whole film of its oxide, with fixed charge taken out (Adachi et al., ECS Transactions 11(4), 157, 2007).", "limits": "There is no silicon channel, gate metal or fixed charge, and the layer was put at the interface by hand. The potentials have no explicit long-range electrostatics. PET-MAD's energies favour large dipoles more than r²SCAN's do, so it probably exaggerates differences between layers. The slab's free faces can set its gap. The melt's height is fixed by an assumed volume for each oxide, which the added thickness mostly repeats.", "note": "This is one small glass. Its step scatters from glass to glass by 0.6 to 1.2 V, depending on the layer, so only the mean of many is a prediction. A state's shares are as the DFT code divides it among the atoms, and another division would give other shares.", "zero_of_the_shifts": "The blank only adds HfO₂ to HfO₂, which should shift nothing, yet its vacuum step lies 0.21 ± 0.05 V from that of the stack with no layer, for an unknown cause. So the zero of these shifts is unsure by about that much, and those from the blank were mostly more negative than the measured ones. This layer's mean shift is negative from the blank and positive from the stack with no layer, so the calculation doesn't show which way it moves a threshold.", "threshold_shift_of_all_cells_V": {"mean": -0.055, "standard_error": 0.077, "cells": 127, "mean_from_the_stack_with_no_layer": 0.153}, "r2SCAN": {"vacuum_step_hafnia_less_silica_eV": -1.341, "slab_gap_eV": 4.277, "highest_filled_state_shares": {"Si": 0.0, "O": 0.96, "Hf": 0.04, "Ga": 0.0, "Sc": 0.0}, "lowest_empty_state_shares": {"Si": 0.01, "O": 0.33, "Hf": 0.32, "Ga": 0.0, "Sc": 0.34}, "threshold_shift_V": 0.189, "largest_force_left_eV_per_angstrom": 0.105, "dopants": {"Ga": {"effective_coordination_number": 3.27, "oxygen_bond_angstrom": 1.806, "share_of_its_oxygens_on_Si": 0.86, "share_of_its_oxygens_on_Hf": 0.14}, "Sc": {"effective_coordination_number": 5.08, "oxygen_bond_angstrom": 2.082, "share_of_its_oxygens_on_Si": 0.36, "share_of_its_oxygens_on_Hf": 0.82}}, "Si_O_Si_bridges": 41, "oxygens_on_one_Si": 14, "O_O_bonds": 0}, "structure_from_the_learned_potentials": {"cell_angstrom": [10.5, 10.5, 28.0], "elements": "Si O O O O Si O Si O O O O O O O O Si O O O O Si Si O Si Si Si Si O O O O O O O O O Si O O O Si Si O O O Si O Si Si Si Si O O Si O O O O O O O Si Si O O Si Si O Si O O Hf O O O Hf O O Hf O Hf Hf Hf O O O Hf Hf Hf O O O O O O O O O O O Hf O Hf Hf O O O Hf Hf O Hf O Hf O O O O O Hf Hf O O O O O Hf O O O O Hf Hf O Hf O O O O O O O Hf Hf O Ga O O Ga O Sc O O Sc", "tags": "1111100110011010000000000111011101111111110010011001101101101011000000012121111111212112121212121221222211211111112122222122211122122111222212221111111111", "positions_angstrom": [[3.864, 1.137, 11.758], [6.657, 4.361, 11.808], [0.049, 9.748, 12.395], [5.168, 1.441, 12.667], [4.144, 0.35, 10.372], [8.188, 0.898, 6.951], [1.486, 5.811, 5.302], [2.818, 4.044, 12.224], [1.474, 5.933, 9.856], [5.612, 6.841, 7.299], [10.018, 4.666, 8.561], [7.665, 2.618, 9.931], [9.746, 7.244, 16.652], [2.063, 1.444, 7.922], [8.786, 9.13, 10.499], [3.98, 1.221, 5.973], [5.26, 0.381, 6.544], [0.76, 6.857, 7.617], [5.217, 0.581, 8.145], [10.128, 4.132, 6.055], [8.543, 2.496, 7.278], [6.962, 6.324, 8.097], [1.515, 7.2, 6.211], [6.756, 0.891, 6.139], [4.861, 9.972, 9.253], [1.206, 6.459, 11.361], [9.245, 2.431, 10.48], [10.285, 0.853, 12.999], [9.312, 0.175, 5.977], [3.04, 2.575, 11.502], [7.455, 6.993, 14.88], [10.069, 7.565, 14.221], [3.102, 7.544, 6.425], [10.199, 7.162, 11.542], [1.509, 5.029, 12.14], [2.808, 3.653, 13.859], [6.248, 9.387, 9.881], [2.139, 2.203, 14.359], [1.509, 10.356, 10.106], [10.31, 1.754, 9.419], [6.915, 5.372, 9.485], [5.503, 5.331, 12.402], [1.259, 4.335, 6.016], [4.125, 8.691, 8.56], [2.194, 7.68, 11.736], [7.865, 5.227, 7.232], [2.407, 1.551, 6.292], [8.231, 8.567, 13.013], [8.606, 8.137, 14.625], [0.943, 5.465, 8.439], [9.067, 4.085, 7.31], [7.726, 9.164, 9.264], [9.706, 0.766, 14.473], [0.387, 9.993, 7.841], [9.442, 8.567, 11.849], [1.195, 1.656, 13.159], [1.448, 0.438, 5.596], [9.385, 1.554, 11.861], [5.844, 6.891, 12.142], [7.754, 7.709, 8.53], [9.18, 4.054, 10.927], [8.077, 10.421, 8.296], [7.562, 4.207, 10.481], [0.51, 7.455, 15.524], [0.643, 8.482, 5.659], [5.111, 9.277, 6.22], [0.287, 9.986, 6.218], [4.492, 8.036, 7.103], [2.027, 2.975, 5.558], [0.948, 0.635, 8.842], [1.867, 4.512, 7.519], [1.492, 6.2, 15.572], [8.399, 9.618, 21.159], [0.27, 9.88, 17.686], [4.518, 9.612, 22.646], [6.263, 2.429, 15.253], [7.283, 2.82, 17.081], [3.04, 10.489, 12.586], [2.804, 0.772, 17.363], [5.315, 0.738, 14.547], [8.435, 9.319, 15.694], [4.994, 7.844, 18.633], [0.565, 0.857, 22.256], [2.235, 9.313, 17.366], [7.284, 0.87, 20.876], [8.815, 6.172, 18.821], [8.649, 4.365, 16.827], [5.816, 0.864, 22.27], [7.458, 6.112, 17.101], [3.156, 6.102, 21.165], [5.854, 9.711, 18.89], [1.71, 9.604, 22.684], [8.285, 1.098, 16.907], [4.519, 6.106, 22.647], [6.565, 7.915, 17.195], [1.711, 6.102, 22.684], [3.688, 7.775, 17.068], [6.964, 6.118, 22.698], [1.714, 2.603, 22.683], [1.362, 7.596, 18.253], [4.569, 4.362, 20.682], [0.567, 7.855, 22.261], [4.565, 0.86, 20.684], [0.566, 4.355, 22.26], [2.399, 6.062, 17.336], [3.572, 6.031, 19.048], [4.522, 2.614, 22.639], [6.1, 6.026, 18.725], [10.197, 0.874, 16.449], [9.921, 8.037, 18.548], [1.169, 4.66, 18.086], [4.517, 0.794, 18.517], [0.091, 2.31, 17.878], [9.77, 4.13, 18.534], [9.812, 0.869, 20.672], [3.378, 2.684, 19.063], [9.816, 7.863, 20.677], [4.569, 7.854, 20.687], [9.769, 9.618, 22.63], [5.815, 4.364, 22.272], [8.402, 6.118, 21.165], [5.739, 2.526, 18.326], [7.287, 7.866, 20.879], [6.965, 2.616, 22.692], [6.961, 9.616, 22.689], [8.48, 9.373, 18.896], [4.836, 4.373, 18.588], [6.094, 4.602, 16.737], [2.038, 0.855, 20.868], [9.77, 6.113, 22.638], [8.254, 2.916, 18.988], [8.4, 2.619, 21.161], [3.155, 9.606, 21.167], [3.397, 9.485, 19.073], [7.214, 9.815, 17.328], [5.54, 0.344, 16.692], [9.813, 4.366, 20.676], [2.042, 7.853, 20.875], [7.286, 4.371, 20.881], [2.038, 4.354, 20.87], [1.197, 2.261, 15.668], [9.772, 2.614, 22.632], [5.818, 7.862, 22.274], [3.154, 2.606, 21.162], [5.682, 9.345, 14.234], [6.268, 7.838, 13.558], [5.352, 5.137, 13.999], [1.378, 8.822, 15.594], [1.938, 9.456, 11.606], [3.544, 1.579, 14.902], [4.771, 3.825, 15.211], [3.536, 4.298, 16.889], [4.067, 4.942, 11.756], [2.016, 2.777, 17.556]]}, "structure_after_r2SCAN": {"cell_angstrom": [10.5, 10.5, 28.0], "elements": "Si O O O O Si O Si O O O O O O O O Si O O O O Si Si O Si Si Si Si O O O O O O O O O Si O O O Si Si O O O Si O Si Si Si Si O O Si O O O O O O O Si Si O O Si Si O Si O O Hf O O O Hf O O Hf O Hf Hf Hf O O O Hf Hf Hf O O O O O O O O O O O Hf O Hf Hf O O O Hf Hf O Hf O Hf O O O O O Hf Hf O O O O O Hf O O O O Hf Hf O Hf O O O O O O O Hf Hf O Ga O O Ga O Sc O O Sc", "tags": "1111100110011010000000000111011101111111110010011001101101101011000000012121111111212112121212121221222211211111112122222122211122122111222212221111111111", "positions_angstrom": [[3.753, 1.074, 11.752], [6.527, 4.205, 11.729], [-0.029, 9.621, 12.383], [5.012, 1.428, 12.704], [4.117, 0.323, 10.374], [8.188, 0.898, 6.951], [1.486, 5.811, 5.302], [2.638, 3.912, 12.215], [1.497, 5.896, 9.856], [5.612, 6.841, 7.299], [10.018, 4.666, 8.561], [7.616, 2.554, 9.861], [9.486, 6.866, 16.655], [2.063, 1.444, 7.922], [8.781, 9.112, 10.466], [3.98, 1.221, 5.973], [5.26, 0.381, 6.544], [0.76, 6.857, 7.617], [5.217, 0.581, 8.145], [10.128, 4.132, 6.055], [8.543, 2.496, 7.278], [6.962, 6.324, 8.097], [1.515, 7.2, 6.211], [6.756, 0.891, 6.139], [4.861, 9.972, 9.253], [1.138, 6.388, 11.354], [9.175, 2.354, 10.46], [10.123, 0.706, 12.969], [9.312, 0.175, 5.977], [2.845, 2.448, 11.479], [7.237, 6.777, 14.739], [9.84, 7.183, 14.186], [3.102, 7.544, 6.425], [10.124, 7.069, 11.471], [1.372, 4.947, 12.128], [2.594, 3.501, 13.841], [6.246, 9.391, 9.881], [1.951, 2.05, 14.35], [1.494, 10.342, 10.114], [10.299, 1.738, 9.423], [6.914, 5.352, 9.478], [5.357, 5.124, 12.362], [1.259, 4.335, 6.016], [4.125, 8.691, 8.56], [2.106, 7.609, 11.775], [7.865, 5.227, 7.232], [2.407, 1.551, 6.292], [8.141, 8.418, 12.925], [8.415, 7.888, 14.498], [0.943, 5.465, 8.439], [9.067, 4.085, 7.31], [7.715, 9.165, 9.252], [9.512, 0.563, 14.424], [0.387, 9.993, 7.841], [9.362, 8.463, 11.806], [1.04, 1.488, 13.134], [1.448, 0.438, 5.596], [9.257, 1.432, 11.818], [5.644, 6.696, 12.098], [7.754, 7.709, 8.53], [9.102, 3.971, 10.925], [8.077, 10.421, 8.296], [7.495, 4.13, 10.442], [0.239, 7.064, 15.513], [0.643, 8.482, 5.659], [5.111, 9.277, 6.22], [0.287, 9.986, 6.218], [4.492, 8.036, 7.103], [2.027, 2.975, 5.558], [0.948, 0.635, 8.842], [1.867, 4.512, 7.519], [1.212, 5.801, 15.582], [8.216, 9.247, 21.124], [0.074, 9.536, 17.658], [4.336, 9.24, 22.611], [6.091, 2.134, 15.233], [7.102, 2.481, 17.06], [2.984, 10.39, 12.59], [2.604, 0.403, 17.301], [5.087, 0.514, 14.511], [8.305, 9.014, 15.64], [4.794, 7.498, 18.589], [0.382, 0.485, 22.221], [2.024, 8.945, 17.322], [7.101, 0.498, 20.841], [8.629, 5.81, 18.828], [8.464, 4.024, 16.816], [5.633, 0.493, 22.235], [7.295, 5.781, 17.129], [2.974, 5.731, 21.13], [5.657, 9.364, 18.823], [1.527, 9.233, 22.649], [8.1, 0.752, 16.886], [4.336, 5.734, 22.612], [6.351, 7.561, 17.121], [1.528, 5.73, 22.649], [3.483, 7.408, 17.016], [6.781, 5.746, 22.663], [1.531, 2.231, 22.648], [1.159, 7.236, 18.225], [4.386, 3.99, 20.647], [0.384, 7.483, 22.226], [4.382, 0.488, 20.649], [0.383, 3.983, 22.225], [2.194, 5.699, 17.303], [3.385, 5.676, 19.009], [4.339, 2.242, 22.604], [5.927, 5.692, 18.723], [10.001, 0.541, 16.416], [9.733, 7.691, 18.533], [0.997, 4.294, 18.096], [4.32, 0.446, 18.463], [-0.092, 1.953, 17.849], [9.59, 3.774, 18.508], [9.629, 0.497, 20.638], [3.195, 2.314, 19.02], [9.633, 7.492, 20.642], [4.386, 7.482, 20.652], [9.586, 9.246, 22.596], [5.633, 3.993, 22.237], [8.219, 5.746, 21.13], [5.553, 2.175, 18.3], [7.104, 7.494, 20.844], [6.782, 2.244, 22.657], [6.779, 9.244, 22.654], [8.267, 9.006, 18.837], [4.657, 4.027, 18.558], [5.915, 4.278, 16.731], [1.855, 0.483, 20.833], [9.587, 5.741, 22.603], [8.077, 2.556, 18.956], [8.217, 2.247, 21.126], [2.972, 9.234, 21.132], [3.203, 9.118, 19.023], [7.021, 9.463, 17.264], [5.352, 0.03, 16.634], [9.631, 3.995, 20.641], [1.86, 7.481, 20.84], [7.104, 4.0, 20.846], [1.856, 3.982, 20.835], [0.995, 2.001, 15.64], [9.589, 2.243, 22.598], [5.635, 7.49, 22.239], [2.972, 2.234, 21.127], [5.487, 9.143, 14.15], [5.997, 7.581, 13.567], [5.217, 4.895, 13.957], [1.132, 8.418, 15.581], [1.848, 9.382, 11.601], [3.376, 1.48, 14.924], [4.62, 3.558, 15.17], [3.356, 3.969, 16.856], [3.916, 4.751, 11.731], [1.835, 2.432, 17.518]]}, "run_times": ["melt and quench of 2 cells with the learned potential PET-MAD, 64 runs (154 atoms): 1,962 to 5,348 s each on 4 vCPUs (AMD EPYC, Intel Xeon).", "r²SCAN relaxation, 128 runs (154 atoms): 89 to 797 s each on 16 vCPUs (AMD EPYC, Intel Xeon).", "HSE06 single point, 4 runs (154 atoms): 390 to 873 s each on 16 vCPUs (AMD EPYC, Intel Xeon)."]}